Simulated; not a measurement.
{"material": "amorphous Al₆₇Li₂₀Ti₁₃ oxide", "nominal_atomic_percent": {"Al": 28.33, "Li": 8.46, "O": 57.72, "Ti": 5.5}, "how_its_cells_were_made": "The learned potential PET-MAD-S 1.6 cooled 6 melts of about 100 atoms (starting temperature 3300 to 3700 K) at 91 to 100 K/ps, with its pressure corrected to DFT's, to 45% of their starting temperature, and then to 300 K in a few ps. VASP, in r²SCAN+rVV10 without spin, then relaxed each glass's atoms and volume at 0 K. Springs kept the hot anions from pairing. So fast a quench leaves more disorder than a real glass has, and the composition may really crystallise or unmix.", "cell": "Number 1 of 6. One cell's values scatter about the glass's.", "atoms_in_the_cell": {"Al": 28, "Li": 8, "O": 58, "Ti": 6}, "structure": {"method": "A learned potential's quench, last relaxed in r²SCAN+rVV10 by our DFT code.", "cubic_cell_side_angstrom": 10.302, "positions_angstrom": {"Al": [[9.51, 3.25, 10.21], [7.52, 2.53, 7.73], [4.97, 2.2, 5.52], [0.56, 6.03, 0.91], [1.59, 8.81, 5.16], [2.21, 8.68, 10.22], [6.97, 8.7, 1.75], [9.08, 5.16, 8.25], [7.6, 4.35, 5.29], [8.08, 6.05, 0.53], [0.47, 7.69, 8.32], [3.25, 9.42, 7.83], [8.69, 0.94, 1.81], [7.45, 3.23, 2.49], [1.99, 1.49, 6.37], [4.97, 5.07, 4.3], [7.09, 0.1, 9.6], [4.38, 6.59, 6.99], [2.58, 4.4, 6.5], [5.45, 5.67, 1.24], [7.54, 7.72, 7.99], [10.29, 6.17, 5.99], [1.5, 1.28, 1.35], [4.28, 9.36, 5.21], [4.19, 3.04, 2.2], [9.49, 5.61, 3.18], [9.4, 10.3, 7.52], [5.35, 7.69, 9.49]], "Li": [[2.33, 2.72, 3.95], [10.14, 3.29, 6.16], [4.24, 10.22, 0.54], [9.62, 8.15, 3.17], [7.46, 1.16, 5.29], [5.76, 0.65, 3.04], [2.15, 5.26, 3.8], [6.23, 3.18, 0.35]], "O": [[0.81, 5.39, 2.57], [4.95, 0.64, 4.72], [4.12, 8.36, 6.72], [0.25, 6.0, 7.89], [7.83, 8.68, 3.23], [6.62, 5.84, 4.74], [2.86, 1.91, 2.21], [5.82, 1.66, 7.01], [8.09, 2.81, 6.1], [1.18, 4.88, 5.51], [5.87, 2.44, 2.32], [8.15, 1.39, 3.42], [3.03, 8.47, 4.17], [0.79, 7.52, 10.22], [9.25, 8.66, 8.17], [3.28, 5.41, 7.9], [8.91, 3.42, 8.57], [4.0, 8.86, 9.44], [0.67, 0.83, 7.72], [8.45, 4.2, 3.62], [7.03, 4.76, 1.34], [5.8, 6.8, 7.97], [3.32, 2.74, 5.87], [8.36, 2.5, 1.03], [9.35, 6.72, 4.5], [1.58, 3.06, 7.49], [8.12, 0.92, 8.43], [9.57, 4.96, 0.14], [4.82, 6.27, 2.79], [0.72, 2.37, 0.08], [5.61, 1.01, 9.91], [6.65, 8.85, 9.04], [3.7, 4.05, 3.52], [2.11, 0.21, 0.12], [7.52, 8.19, 6.3], [6.22, 3.33, 8.76], [0.41, 9.43, 4.06], [9.03, 0.26, 5.83], [1.9, 5.08, 0.16], [4.46, 6.34, 10.22], [9.13, 6.72, 1.78], [4.55, 4.13, 0.87], [2.89, 8.17, 1.5], [5.91, 3.58, 4.92], [0.87, 7.71, 6.26], [3.91, 5.61, 5.6], [5.31, 9.33, 1.94], [7.83, 10.04, 0.88], [3.37, 2.92, 9.33], [0.85, 1.85, 4.99], [1.79, 8.78, 8.44], [8.7, 5.23, 6.48], [5.5, 8.3, 4.41], [0.06, 0.84, 2.22], [8.07, 6.36, 9.06], [6.6, 7.22, 0.8], [3.3, 0.91, 7.99], [2.55, 10.12, 5.95]], "Ti": [[9.9, 0.71, 4.31], [7.21, 7.63, 4.69], [3.39, 4.84, 9.73], [4.14, 8.04, 2.74], [4.9, 2.05, 8.61], [1.79, 1.83, 8.9]]}}, "density": {"method": "The volume that VASP's r²SCAN+rVV10 gave after the learned potential's quench.", "known_error": "It was 4% from the measured density (root mean square) in 45 oxide glasses and dense films.", "g_per_cm3": 3.08}, "thermal_conductivity": {"method": "Calculated by the harmonic theory of Allen and Feldman, in r²SCAN+rVV10 without spin, by our plane-wave PAW DFT code. That relaxed the cell's atoms again at its volume, to 0.003 eV/Å, and found its force constants by perturbation theory, at 500 eV and Γ. They were interpolated to 4×4×4 wavevectors, with the long-ranged forces of the Born charges. A mode's diffusivity sums its couplings to the others by the heat flux, and we gave that sum's delta function a Gaussian's standard deviation of 1.4 meV, which is four spacings of the lower half of the modes. The modes have Bose–Einstein statistics, and the structure is frozen at every temperature. Anharmonicity, the long free paths of sound waves, any electrons' heat and a film's interfaces are left out.", "known_error": "It usually reads low, and it failed its check on films. For about 55 bulk oxide glasses at room temperature, it gave a median 0.8 of the measured value, and 0.65 to 1.1 for eight in ten. About a quarter of those were measured as diffusivities, which we multiplied by our own heat capacities. For 19 oxide and nitride films the median was 0.8 too, but that range was 0.5 to 1.6, and it predicted the changes between one laboratory's films no better than assuming none. In–Zn and In–Ga–Zn oxides read 0.45 to 0.75, and no oxide of Hf or Zr could be checked. Other temperatures are nearly unchecked, and the cold values can be much lower still, as Si₃N₄'s was at 100 K.", "cautions": ["Some of these results are doubtful; see the notes after them."], "at_300_k_w_per_m_k": 1.4, "along_x_y_and_z_at_300_k_w_per_m_k": [1.39, 1.33, 1.47], "by_temperature_w_per_m_k": {"100 K": 0.551, "150 K": 0.862, "200 K": 1.1, "250 K": 1.27, "300 K": 1.4, "400 K": 1.56, "500 K": 1.65, "600 K": 1.71}, "notes_on_the_results": {"cautions": ["In this cell, halving or doubling the Gaussian changes the value at 100 K by 11%."]}}, "dielectric_response": {"method": "Perturbation theory in r²SCAN+rVV10 by our DFT code, on a shifted 2×2×2 mesh, with the ions' part from the harmonic modes at Γ. One soft mode can dominate that part in a cell.", "known_error": "These weren't themselves checked against measurements. In 356 oxide cells both constants were a median 2% above those of a method in VASP, whose static constant erred by about 25% against measured oxides. That one was 1.6 to 1.8 times too high for five of nine films with much La or Zr, and only 0.4 to 0.6 of the four highest measured constants, those of Nb₂O₅, SrTa₂O₆, LaLuO₃ and a bismuth borate.", "electronic_dielectric_constant": 3.08, "static_dielectric_constant": 10.4, "mean_born_charges_e": {"Al": 2.81, "Li": 1.08, "O": -1.92, "Ti": 3.97}}, "run_times": ["r²SCAN+rVV10 relaxation, perturbation theory with a field and Allen–Feldman sums in our DFT code (100 atoms): 344 s on 16 vCPUs (AMD EPYC)."]}